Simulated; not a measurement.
{"formula": "Mg5CdS6", "space_group": "C2/m", "property": "point defect", "of": {"defect": "Mg on Cd's site"}, "method": {"name": "r²SCAN supercell at one k-point, searched from several starting structures in PBEsol, corrected for its size, and set against HSE06's band edges", "program": "VASP 6.6.1, with our DFT code for the band edges and the permittivity, and pydefect 0.10.1 for the correction", "known_error": "This sort of defect wasn't checked systematically, but donors' levels deeper than 0.1 eV were 0.4 eV from measured ones on average, and anion vacancies' 0.6 eV; formation energies were 0.5 eV off for Schottky and Frenkel pairs, nearly all in halides, and a like calculation of neutral oxygen vacancies was 0.8 eV off."}, "notes": ["Charges from +2 to −2 were calculated, in a supercell of 48 atoms whose images lie 9.8 Å apart. There, at one mean-value k-point, away from Γ, VASP relaxed 16 defect structures with PBEsol, and then, with r²SCAN, the best at each charge that the defect held. A relaxation stops, often at its first step in the second functional, once it is predicted to gain under 4 meV more in the first or 8 meV in the second, and that gain is counted. One that runs out of steps may have up to 50 meV left. The size correction (after Kumagai and Oba) uses a static permittivity of 16.6 to 16.9 by axis.", "An electron that might trap itself beside it wasn't sought. Only the nearest neighbours are listed, so longer bonds may be left out. HSE06 often makes so wide a gap too narrow, by a few tenths of an eV or, in the widest, by over 2 eV, so levels may lie further from one edge or both than is given, and one just inside the true gap may be missed. The edges' error also passes into the formation energies of charged states, and of those with a shallow or localised carrier.", "The remaining notes are on the crystal's structure and ground state.", "The gap in r²SCAN is typically 20 to 30% too narrow, by our tests."], "caution": "Some of these results are doubtful; see the notes after them.", "values": {"host_band_gap_eV": 3.06, "stable_charges": [0], "transition_levels": [], "formation_energy_with_fermi_level_at_valence_band_top_eV": {"+2": 0.03, "0": -0.32}, "formation_energy_with_fermi_level_in_mid_gap_eV": -0.32, "growth_for_these_energies": {"favours_the_defect": "most", "chemical_potentials_from_elements_at_0_K_eV": {"Mg": -1.74, "Cd": 0.0}, "in_equilibrium_with": ["the phases into which the crystal would decompose, in its place", "solid CdS from the Materials Project", "solid MgS from the Materials Project"]}}, "structure": {"cell": {"a": 6.436, "b": 11.143, "c": 6.434, "beta": 109.52}, "sites": [["Mg", "2a", 0, 0, 0], ["Mg", "4g", 0, 0.3349, 0], ["Mg", "4h", 0, 0.1674, 0.5], ["Cd", "2d", 0, 0.5, 0.5], ["S", "4i", 0.244, 0, 0.7561], ["S", "8j", 0.2448, 0.1704, 0.2466]], "relaxed_in": "r²SCAN", "starting_structure": "a calculated one from the Alexandria database"}, "ground_state": {"method": "r²SCAN", "program": "our DFT code", "energy_above_hull_meV_per_atom": 26, "magnetic_order": "none"}, "notes_on_the_results": {"notes": ["Its formation energy is below zero at every Fermi level, so either the crystal takes up this defect in bulk, or a competing phase that would limit it isn't listed.", "Aligned by the mean electrostatic potential, HSE06's valence-band top lies 0.42 eV below r²SCAN's, and its conduction-band bottom 0.03 eV above r²SCAN's, whose gap is 2.62 eV with the supercell's settings. Unless it is said below, a deep level stays put while those edges move, so its depth changes by that edge's shift.", "The defect is neutral at every Fermi level, with no level in the gap. No positive state was found to be stable in the gap (though the crossing (+2/0) lies only 0.18 eV inside the valence band).", "At a charge of 0, it has 6 S at 2.63 Å, where Cd had 6 S at 2.68 Å.", "At a charge of +2 it or the atoms near it can rearrange, but the best such structure that was found misses being stable by 0.36 eV where it comes nearest: it has 6 S at 2.42 to 2.69 Å, where Cd had 6 S at 2.68 Å, and lies 0.4 Å off the site, and 2 S atoms have moved 0.8 Å towards the defect's site, and two S have formed a bond of 2.19 Å.", "These energies put the crystal 26 meV per atom above its competing phases of other formulas, which is within the functional's error, so it is taken as level with them, which narrows the chemical potentials' range or fixes them."]}, "run_times": {"this_property": ["Our DFT code, r²SCAN single point (12 atoms, 36 k-points): 10 s on 4 vCPUs (AMD EPYC).", "Our DFT code, HSE06 single point with band energies (12 atoms, 36 k-points, bands at 3 k-points): 44 s on 16 vCPUs (AMD EPYC).", "Our DFT code, r²SCAN single point with band energies (12 atoms, 100 k-points, bands at 4 k-points): 17 s on 4 vCPUs (AMD EPYC).", "Our DFT code, r²SCAN DFPT Γ-point phonons, permittivity and Born charges with their ground state (12 atoms, 80 k-points, further k-points of its own for the field's response): 46 s on 16 vCPUs (AMD EPYC).", "pydefect, finite-size charge corrections, 15 runs: 2 to 3 s each on 4 vCPUs (AMD EPYC), summing to 42 s.", "Its runs, timed or not, include those on the perfect crystal, and any on an element, but not those behind its hull of competing phases."]}}